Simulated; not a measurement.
{"formula": "BaYCuTe2Se", "space_group": "Cmcm", "property": "point defect", "of": {"defect": "N on Te's site"}, "method": {"name": "HSE06 supercell at one k-point, with the atoms held where r²SCAN+rVV10 left them after a search in PBEsol, and corrected for its size", "program": "VASP 6.6.1, with our DFT code for the band gap and the permittivities, our DFT code for the step to the valence-band top, and pydefect 0.10.1 for the correction", "known_error": "Only two deep acceptors' levels were checked, which were 0.06 and 0.13 eV deeper than measured; it binds localised holes less deeply than our study in r²SCAN, by up to 2 eV in the widest gaps. Any check of this hybrid's levels against measurement, here or in the notes, used r²SCAN's step from the supercell's highest filled level to the valence-band top. None was repeated with the hybrid's own step, which is used here. That step is calculated in our DFT code, and is taken to be the same in VASP."}, "notes": ["Charges from +1 to −1 were calculated, in a supercell of 48 atoms whose images lie 9.8 Å apart. There, at one mean-value k-point, away from Γ, VASP relaxed eight defect structures with PBEsol, and then, with r²SCAN+rVV10, the best at each charge that the defect held. A relaxation stops, often at its first step in the second functional, once it is predicted to gain under 4 meV more in the first or 8 meV in the second, and that gain is counted. One that runs out of steps may have up to 50 meV left. The size correction (after Kumagai and Oba) uses a static permittivity of 13.5 to 15.3 by axis.", "Only the nearest neighbours are listed, so longer bonds may be left out.", "The remaining notes are on the crystal's structure and ground state.", "r²SCAN+rVV10 puts Cu's and Ag's filled d levels too high, so such a compound's gap is typically 0.6 to 1.1 eV too narrow, and can close.", "With spin–orbit coupling a gap in r²SCAN+rVV10 is usually too narrow, so it needn't be nearer the real one than the gap without."], "structure": {"cell": {"a": 4.327, "b": 14.663, "c": 10.849}, "sites": [["Ba", "4c", 0, 0.2693, 0.25], ["Y", "4a", 0, 0, 0], ["Cu", "4c", 0, 0.5293, 0.25], ["Te", "8f", 0, 0.3595, 0.5609], ["Se", "4c", 0, 0.9383, 0.25]], "relaxed_in": "r²SCAN+rVV10", "starting_structure": "a calculated one from the Open Quantum Materials Database"}, "values": {"host_band_gap_eV": 1.27, "stable_charges": [0, -1], "further_charges_may_be_stable": true, "transition_levels": [{"charges": "0/-1", "above_valence_band_eV": 0.11, "below_conduction_band_eV": 1.17}]}, "ground_state": {"method": "r²SCAN+rVV10", "program": "our DFT code", "energy_above_hull_meV_per_atom": 0, "magnetic_order": "none"}, "notes_on_the_results": {"notes": ["VASP then ran HSE06 on two of the defect's structures and on the perfect cell, with the atoms held. Those are the states that were stable in r²SCAN or might become so, and the hybrid hasn't tested any other charge. The valence-band top is the perfect cell's highest level, moved by HSE06's own step from its k-point to the true top, and the gap of 1.3 eV is HSE06's by our DFT code. These values leave out spin–orbit coupling, which narrows the ground state's gap by 0.14 eV. The step from the perfect cell's highest filled level to the valence-band top is 0.35 eV, by two HSE06 runs in our DFT code on r²SCAN+rVV10's structures: the perfect supercell at its one k-point, and the crystal's own cell on a k-mesh. Having only one k-point shifts that level, usually downwards through the exact exchange, and counting the step from it cancels that error.", "As the Fermi level rises through the gap, the defect's charge goes from 0 to −1. (0/−1) lies 0.11 eV above the valence-band top and 1.17 eV below the conduction-band bottom. No positive state was found to be stable in the gap (but no starting structure put a second hole into the first one's distortion).", "Counting from the valence-band top, the study from r²SCAN+rVV10's energies, in the same gap, has (0/−1) at 0.20 eV. That study's energy at a charge of 0 isn't plain r²SCAN's, whose self-interaction tends to spread a carrier. The trapped hole's energy is taken from its orbital, as calculated in the same structure without that carrier.", "At a charge of −1, it has 1 Cu at 1.94 Å and 2 Y at 2.13 Å, where Te had 1 Cu at 2.62 Å, 2 Y at 3.06 Å and 3 Ba at 3.53 to 3.62 Å (of which 3 Ba are now 3.91 to 3.96 Å away), and lies 0.8 Å off the site. At a charge of 0, with one unpaired electron and 77% of the atoms' spin on one N and one Cu, it has 1 Cu at 1.87 Å and 2 Y at 2.18 Å, where Te had 1 Cu at 2.62 Å, 2 Y at 3.06 Å and 3 Ba at 3.53 to 3.62 Å (of which 3 Ba are now 4.07 to 4.16 Å away), and lies 1.0 Å off the site."]}, "run_times": {"this_property": ["Our DFT code, r²SCAN single point, 2 runs (12 atoms): 13 s (48 k-points) and 18 s (120 k-points) on 4 vCPUs (AMD EPYC).", "Our DFT code, r²SCAN single point with band energies (12 atoms, 80 k-points, bands at 71 k-points): 13 s on 16 vCPUs (AMD EPYC).", "Our DFT code, r²SCAN single point with band energies (12 atoms, 80 k-points, bands at 15 k-points): 19 s on 4 vCPUs (AMD EPYC).", "Our DFT code, HSE06 single point with band energies (12 atoms, 60 k-points, bands at 2 k-points): 3.5 min on 16 vCPUs (Intel Xeon).", "Our DFT code, HSE06 single point (12 atoms, 60 k-points): 2.0 min on 16 vCPUs (Intel Xeon).", "Our DFT code, r²SCAN single point with band energies (12 atoms, 81 k-points, bands at 4 k-points): 17 s on 4 vCPUs (Intel Xeon).", "Our DFT code, r²SCAN DFPT Γ-point phonons, permittivity and Born charges with their ground state (12 atoms, 80 k-points, 240-point k-mesh for the density and further k-points of its own for the field's response): 2.9 min on 16 vCPUs (Intel Xeon).", "pydefect, finite-size charge corrections, 11 runs: 2 to 3 s each on 4 vCPUs, summing to 30 s.", "Our DFT code, HSE06 single point of the perfect supercell for the step to the valence-band top (48 atoms, 1 k-point): 28 s on 16 vCPUs (Intel Xeon).", "Our DFT code, HSE06 single point with band edges for the step to the valence-band top (12 atoms, 72 k-points): 70 s on 16 vCPUs (Intel Xeon).", "Its runs, timed or not, include those on the perfect crystal, and the semilocal search for the defect's structures."]}}